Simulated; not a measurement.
{"formula": "C11H10N2O2", "space_group": "P2_1", "property": "orbital make-up of the electronic states", "method": {"name": "r²SCAN+rVV10, with Löwdin's projections of the states", "program": "our DFT code", "known_error": "In our tests on 61 crystals, our DFT code and VASP agreed within 0.05 eV on a centre and 1 point on a share nine times in ten, but another choice of orbitals often changes a share by 10 to 60% of itself, and typically moves a centre by 0.1 eV, or by 0.3 for an early metal's d and 0.7 for a metal's p."}, "notes": ["Our DFT code projects the states on free atoms' orbitals, made orthogonal by Löwdin's method, and our own script averages over energy, so counts and shares are approximate.", "A shell's centre is the mean energy of the middle 80% of its filled states, over all its element's atoms, and its marks are the means around their 10% and 90% points. Its count includes its share of the bonds, so a formally empty shell has one too.", "Energies are from the valence-band top, and states are counted down to −12 eV. A shell may have gaps between its marks, so its centre is a mean and needn't be a level. Weight in a distant band can pull a mark far out, and the centre too.", "The shares of the highest filled and the lowest empty state are means over any states that are degenerate with them. Those within 0.3 eV can differ, since a flatter band nearby can outweigh that state.", "The rest of the states lies in shells that aren't named, such as most elements' outer s, or in no orbital, as between the atoms.", "The remaining notes are on the crystal's structure and ground state.", "In a crystal of molecules, the gap in r²SCAN+rVV10 was typically 35 to 45% narrower than by G₀W₀ in our tests."], "caution": "Some of these results are doubtful; see the notes after them.", "structure": {"cell": {"a": 6.192, "b": 6.836, "c": 10.857, "beta": 99.99}, "sites": [["C", "2a", 0.0401, 0, 0.1582], ["C", "2a", 0.0192, 0.8474, 0.8514], ["C", "2a", 0.1482, 0.2467, 0.4487], ["C", "2a", 0.1623, 0.4592, 0.9055], ["C", "2a", 0.1595, 0.2423, 0.5778], ["C", "2a", 0.3319, 0.2178, 0.2574], ["C", "2a", 0.3055, 0.618, 0.9491], ["C", "2a", 0.335, 0.2127, 0.3966], ["C", "2a", 0.3581, 0.2053, 0.6559], ["C", "2a", 0.4545, 0.6735, 0.3959], ["C", "2a", 0.4665, 0.6764, 0.5247], ["H", "2a", -0.0072, 0.2787, 0.3892], ["H", "2a", 0.0127, 0.2679, 0.6172], ["H", "2a", 0.1561, 0.8852, 0.1921], ["H", "2a", 0.2158, 0.3107, 0.9257], ["H", "2a", 0.3004, 0.6391, 0.3359], ["H", "2a", 0.329, 0.9176, 0.9444], ["H", "2a", 0.3211, 0.6452, 0.5646], ["H", "2a", 0.3908, 0.3586, 0.229], ["H", "2a", 0.4393, 0.1038, 0.2316], ["H", "2a", 0.3666, 0.1992, 0.7565], ["O", "2a", 0.04, 0.5155, 0.1737], ["O", "2a", 0.4935, 0.6051, 0.0108], ["N", "2a", 0.1144, 0.1862, 0.1833], ["N", "2a", 0.2232, 0.8022, 0.9164]], "relaxed_in": "r²SCAN+rVV10", "starting_structure": "a measured one from the Crystallography Open Database"}, "values": {"filled_shells": {"C 2p": {"electrons_per_atom": 2.7, "centre_eV": -4.59, "lower_mark_eV": -9.1, "upper_mark_eV": -0.4}, "H 1s": {"electrons_per_atom": 0.7, "centre_eV": -5.51, "lower_mark_eV": -9.3, "upper_mark_eV": -2.5}, "O 2p": {"electrons_per_atom": 4.7, "centre_eV": -2.96, "lower_mark_eV": -6.5, "upper_mark_eV": -0.6}, "N 2p": {"electrons_per_atom": 3.5, "centre_eV": -5.73, "lower_mark_eV": -11.0, "upper_mark_eV": -0.9}}, "shares_within_0.3_eV_of_the_valence_band_top_percent": {"C 2p": 73, "O 2p": 13, "N 2p": 12, "H 1s": 2, "the rest": 1}, "shares_within_0.3_eV_of_the_conduction_band_bottom_percent": {"C 2p": 67, "N 2p": 14, "O 2p": 11, "H 1s": 1, "the rest": 6}, "shares_of_the_highest_filled_state_percent": {"C 2p": 94, "O 2p": 2, "N 2p": 2, "H 1s": 1}, "shares_of_the_lowest_empty_state_percent": {"C 2p": 68, "N 2p": 12, "O 2p": 11, "H 1s": 2, "the rest": 7}}, "ground_state": {"method": "r²SCAN+rVV10", "program": "our DFT code", "energy_above_hull_meV_per_atom": 171, "magnetic_order": "none"}, "notes_on_the_results": {"notes": ["What a shell has below the lowest energy that is counted, as in the 2s bands of N, O and F, is left out, so its count can be short. That limit may run through a band here, so the marks and centres of N 2p may depend on it.", "The remaining notes are on the crystal's structure and ground state.", "Its volume ends 7% smaller than in the measured structure from which it began. The calculation leaves out thermal and zero-point expansion."]}, "run_times": {"this_property": ["Our DFT code, r²SCAN+rVV10 single point with density of states (50 atoms, 48 k-points, 432-point k-mesh for the density of states): 2.3 min on 16 vCPUs (AMD EPYC)."]}}